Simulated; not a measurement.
{"formula": "La4AgN", "space_group": "Pmmn", "property": "optical response and colour of a metal", "method": {"name": "r²SCAN", "program": "dft", "known_error": "In our tests on 21 metals, its reflectance near 633 nm missed the measured one by 4 percentage points in the median, but by 19 to 28 in copper, TiN and AuAl₂, and in an earlier test by 38 in VN."}, "notes": ["The spectrum is that of independent particles, without local fields or spin–orbit coupling. The free electrons' damping isn't calculated, but taken as 0.1 eV. The transitions between bands are smeared by 0.1 eV, and their lifetimes, which would smooth peaks and dips, are left out.", "A reflectance is a flat surface's at normal incidence, and the colour is that of its mirror reflection in daylight. They and ε are means over polarisations. The film is free-standing and has that mean ε, and the sunlight is AM1.5G. The sphere is far smaller than the wavelength, and a value for a range is a mean over photon energy.", "r²SCAN misplaces the f levels of La, so the transitions from or to them are unreliable.", "The lowest plasmon is taken as the first energy at which ε₁ rises through zero with an ε₂ under 2, or under 5 if that zero is sharp. The strongest peak of energy loss can lie far higher. Over 8 eV ε₁ often grazes zero, so the plasmon can be many eV wide, and another zero could have counted. Its energy hasn't been tested against measurement."], "structure": {"origin_choice": 2, "cell": {"a": 5.417, "b": 9.578, "c": 7.231}, "sites": [["La", "2a", 0.25, 0.25, 0.116], ["La", "2b", 0.25, 0.75, 0.1998], ["La", "4e", 0.25, 0.5475, 0.7057], ["Ag", "2a", 0.25, 0.25, 0.5339], ["N", "2b", 0.25, 0.75, 0.8805]], "relaxed_in": "r²SCAN", "starting_structure": "a calculated one from the Alexandria database"}, "values": {"unscreened_plasma_energy_of_free_electrons_eV": 2.41, "least_unscreened_plasma_energy_over_polarisations_eV": 2.18, "polarisation_of_plasmon_and_onset": "along a", "lowest_plasmon_eV": 10.26, "interband_onset_eV": null, "reflectance_percent": {"450 nm": 44, "550 nm": 55, "633 nm": 54, "650 nm": 54}, "permittivity_at_633_nm": {"ε1": -3.9, "ε2": 13}, "interband_ε2": {"0.5 eV": 67, "0.75 eV": 40, "1 eV": 27, "1.25 eV": 23, "1.5 eV": 17, "2 eV": 13, "3 eV": 6.4, "5 eV": 4.4}, "plasmonic_quality_−ε1/ε2_at_633_nm": 0.3, "colour_CIELAB": {"L*": 78, "a*": -3, "b*": 9, "C*": 10}, "sunlight_absorbed_by_an_opaque_piece_percent": 44, "daylight_through_a_10_nm_film_percent": 37, "width_of_hyperbolic_range_eV": 0.0, "absorption_of_a_small_sphere_in_water_um2_per_um3": {"400 to 700 nm": 30, "700 to 1350 nm": 7.4}, "mean_interband_ε2_from_800_to_2500_nm": 32}, "ground_state": {"method": "r²SCAN", "program": "dft", "energy_above_hull_meV_per_atom": 78, "magnetic_order": "none"}, "notes_on_the_results": {"notes": ["The free electrons' plasma energy is 2.41 eV (2.7 along a, 2.3 along b and 2.2 along c). The plasmon is given for light polarised along a, where the crystal conducts best. That polarisation's ε₁ first rises through zero at 4.42 eV, but with an ε₂ of 3.7 that is too damped to count as a plasmon. With such a loss a zero counts only if its width is under a fifth of its energy, and this one's width is 1.57 eV. The lowest zero that is sharp, or has little loss, is the plasmon at 10.26 eV.", "For light polarised along a, the ε₂ of the transitions between bands is already over 1 at 0.3 eV, the lowest energy that is looked at, so no onset is given. A clear window, in which it stays under 1 just above the plasmon, is looked for only where the plasmon lies under 5 eV.", "At 633 nm, by axis, ε is −6.3 + 14i along a, −1.3 + 13i along b and −4.2 + 13i along c. Depending on the polarisation, it reflects 59% along a, 49% along b and 54% along c, a contrast of 10 points.", "The absorption of a small sphere of it in water has no strong, clear peak between 0.5 and 5 eV, but rises to 69 μm² per μm³ by 5 eV. The sphere's plasmon needs ε₁ near −3.5 and a small ε₂.", "From 5.92 eV to 6.65 eV, ε₁ is negative for one polarisation and positive for another, and that is the widest of several such stretches. But to count as hyperbolic it has to be larger in size than ε₂ in both, and no such range is 0.05 eV wide. Within that stretch it comes nearest at 6.40 eV, where ε is 0.37 + 3.5i along a, −0.45 + 3.4i along b and −0.85 + 3.6i along c."]}, "run_times": {"this_property": ["r²SCAN single point with independent-particle optics (12 atoms, 160 k-points, 80-point k-mesh for the optics, 267 bands, k·p interpolation between the k-points): 5.2 min on 4 vCPUs (Intel Xeon)."]}}